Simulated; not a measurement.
{"formula": "Sr3Au3Sn2", "space_group": "Cmcm", "property": "optical response and colour of a metal", "method": {"name": "r²SCAN", "program": "dft", "known_error": "In our tests on 21 metals, its reflectance near 633 nm missed the measured one by 4 percentage points in the median, but by 19 to 28 in copper, TiN and AuAl₂, and in an earlier test by 38 in VN."}, "notes": ["The spectrum is that of independent particles, without local fields or spin–orbit coupling. The free electrons' damping isn't calculated, but taken as 0.1 eV. The transitions between bands are smeared by 0.1 eV, and their lifetimes, which would smooth peaks and dips, are left out.", "A reflectance is a flat surface's at normal incidence, and the colour is that of its mirror reflection in daylight. They and ε are means over polarisations. The film is free-standing and has that mean ε, and the sunlight is AM1.5G. The sphere is far smaller than the wavelength, and a value for a range is a mean over photon energy.", "r²SCAN puts the filled d bands of Au too high, so any transitions from them begin too low, in a true metal by some tenths of an eV.", "The lowest plasmon is taken as the first energy at which ε₁ rises through zero with an ε₂ under 2, or under 5 if that zero is sharp. The strongest peak of energy loss can lie far higher. Over 8 eV ε₁ often grazes zero, so the plasmon can be many eV wide, and another zero could have counted. Its energy hasn't been tested against measurement."], "structure": {"cell": {"a": 4.777, "b": 11.58, "c": 16.03}, "sites": [["Sr", "4c", 0, 0.1112, 0.25], ["Sr", "8f", 0, 0.4104, 0.1018], ["Au", "4c", 0, 0.8177, 0.25], ["Au", "8f", 0, 0.1108, 0.042], ["Sn", "8f", 0, 0.2944, 0.5983]], "relaxed_in": "r²SCAN", "starting_structure": "a calculated one from the Alexandria database"}, "values": {"unscreened_plasma_energy_of_free_electrons_eV": 3.08, "least_unscreened_plasma_energy_over_polarisations_eV": 2.17, "polarisation_of_plasmon_and_onset": "along a", "lowest_plasmon_eV": 10.75, "interband_onset_eV": null, "reflectance_percent": {"450 nm": 47, "550 nm": 51, "633 nm": 52, "650 nm": 52}, "permittivity_at_633_nm": {"ε1": -0.84, "ε2": 16}, "interband_ε2": {"0.5 eV": 54, "0.75 eV": 30, "1 eV": 20, "1.25 eV": 17, "1.5 eV": 16, "2 eV": 16, "3 eV": 8.3, "5 eV": 5.3}, "plasmonic_quality_−ε1/ε2_at_633_nm": 0.05, "colour_CIELAB": {"L*": 77, "a*": 0, "b*": 5, "C*": 5}, "sunlight_absorbed_by_an_opaque_piece_percent": 45, "daylight_through_a_10_nm_film_percent": 32, "width_of_hyperbolic_range_eV": 0.0, "absorption_of_a_small_sphere_in_water_um2_per_um3": {"400 to 700 nm": 23, "700 to 1350 nm": 7.5}, "mean_interband_ε2_from_800_to_2500_nm": 24}, "ground_state": {"method": "r²SCAN", "program": "dft", "energy_above_hull_meV_per_atom": 83, "magnetic_order": "none"}, "notes_on_the_results": {"notes": ["The free electrons' plasma energy is 3.08 eV (3.5 along a, 2.2 along b and 3.4 along c). The plasmon is given for light polarised along a, where the crystal conducts best. That polarisation's ε₁ first rises through zero at 1.44 eV, but with an ε₂ of 8.7 that is too damped to count as a plasmon. The lowest zero that is sharp, or has little loss, is the plasmon at 10.75 eV.", "For light polarised along a, the ε₂ of the transitions between bands is already over 1 at 0.3 eV, the lowest energy that is looked at, so no onset is given. A clear window, in which it stays under 1 just above the plasmon, is looked for only where the plasmon lies under 5 eV.", "At 633 nm, by axis, ε is 0.94 + 16i along a, 1.8 + 19i along b and −5.3 + 15i along c. Depending on the polarisation, it reflects 49% along a, 51% along b and 57% along c, a contrast of 9 points by the unrounded values.", "The absorption of a small sphere of it in water has no strong, clear peak between 0.5 and 5 eV, but rises to 78 μm² per μm³ by 5 eV. The sphere's plasmon needs ε₁ near −3.5 and a small ε₂.", "From 0.49 eV to 2.30 eV, ε₁ is negative for one polarisation and positive for another, and that is the widest of several such stretches. But to count as hyperbolic it has to be larger in size than ε₂ in both, and no such range is 0.05 eV wide. Within that stretch it comes nearest at 1.16 eV, where ε is −9.0 + 10i along a, 15 + 16i along b and −14 + 23i along c."]}, "run_times": {"this_property": ["r²SCAN single point with independent-particle optics (16 atoms, 180 k-points, 268 bands, k·p interpolation between the k-points): 1.9 min on 16 vCPUs (Intel Xeon)."]}}